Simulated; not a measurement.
{"formula": "Sr2Cu4AuAs3", "space_group": "P-4m2", "property": "orbital make-up of the electronic states", "method": {"name": "r²SCAN, with Löwdin's projections of the states", "program": "our DFT code", "known_error": "In our tests on 61 crystals, our DFT code and VASP agreed within 0.05 eV on a centre and 1 point on a share nine times in ten, but another choice of orbitals often changes a share by 10 to 60% of itself, and typically moves a centre by 0.1 eV, or by 0.3 for an early metal's d and 0.7 for a metal's p."}, "notes": ["Our DFT code projects the states on free atoms' orbitals, made orthogonal by Löwdin's method, and our own script averages over energy, so counts and shares are approximate.", "A shell's centre is the mean energy of the middle 80% of its filled states, over all its element's atoms, and its marks are the means around their 10% and 90% points. Its count includes its share of the bonds, so a formally empty shell has one too.", "Energies are from the Fermi level, and states are counted down to −12 eV, or −17 for As 4s and As 4p. A shell may have gaps between its marks, so its centre is a mean and needn't be a level. Weight in a distant band can pull a mark far out, and the centre too.", "Densities of states are of both spins, and are converged to about 5%, except beside narrow peaks and in dips. Those at the Fermi level are averaged over about 0.1 eV, so beside a steep edge they take in its tail.", "The rest of the states lies in shells that aren't named, such as most elements' outer s, or in no orbital, as between the atoms. Most metals' empty p shells aren't projected on, so their neighbours' counts and shares take in part of that weight.", "The empty d shell of Sr is projected on for the shares, and not for the counts.", "The d shell of Sr is wide enough to take in part of the neighbours' states, so its weight at the Fermi level can be too high.", "These states are calculated without spin–orbit coupling, which would split Au 5d."], "structure": {"cell": {"a": 4.312, "c": 10.117}, "sites": [["Sr", "2g", 0, 0.5, 0.2443], ["Cu", "1a", 0, 0, 0], ["Cu", "1b", 0.5, 0.5, 0], ["Cu", "2g", 0, 0.5, 0.6327], ["Au", "1c", 0.5, 0.5, 0.5], ["As", "1d", 0, 0, 0.5], ["As", "2g", 0, 0.5, 0.8692]], "relaxed_in": "r²SCAN", "starting_structure": "a calculated one from the Alexandria database"}, "values": {"filled_shells": {"Cu 3d": {"electrons_per_atom": 9.8, "centre_eV": -3.03, "lower_mark_eV": -4.3, "upper_mark_eV": -1.9}, "Au 5d": {"electrons_per_atom": 9.8, "centre_eV": -4.91, "lower_mark_eV": -5.9, "upper_mark_eV": -2.6}, "As 4s": {"electrons_per_atom": 1.7, "centre_eV": -11.32, "lower_mark_eV": -12.0, "upper_mark_eV": -6.2}, "As 4p": {"electrons_per_atom": 4.4, "centre_eV": -3.34, "lower_mark_eV": -5.8, "upper_mark_eV": -0.8}}, "states_at_the_fermi_level_per_eV_per_atom": 0.26, "mean_states_per_eV_per_atom_in_ranges_from_the_fermi_level": {"−1.5 to 0 eV": 0.44, "−0.3 to 0 eV": 0.27, "0 to 0.3 eV": 0.24, "0 to 1.5 eV": 0.25}, "shares_at_the_fermi_level_percent": {"As 4p": 49, "Cu 3d": 22, "Sr 4d": 12, "Au 5d": 3, "As 4s": 2, "the rest": 12}, "states_at_the_fermi_level_per_eV_per_atom_of_its_element": {"Sr 4d": 0.16, "Cu 3d": 0.14, "Au 5d": 0.072, "As 4s": 0.015, "As 4p": 0.42}}, "ground_state": {"method": "r²SCAN", "program": "our DFT code", "energy_above_hull_meV_per_atom": 51, "magnetic_order": "none"}, "notes_on_the_results": {"notes": ["Within 1.5 eV of the Fermi level the density of states, per eV and atom and averaged over about 0.1 eV, is highest (0.70) at the lower end of that range. Within 1.5 eV of the Fermi level it is lowest (0.17) at +1.15 eV."]}, "run_times": {"this_property": ["Our DFT code, r²SCAN single point with density of states, 2 runs (10 atoms, 256 k-points, 1,575-point k-mesh for the density of states): 37 to 40 s each on 16 vCPUs (AMD EPYC).", "Of these, the runs added for the analysis of the shells (methods run: r²SCAN) used 9.9 vCPU-minutes.", "Of these, the runs added for the analysis of the Fermi level (methods run: r²SCAN) used 11 vCPU-minutes.", "A calculation may also rest on runs that weren't added for it."]}}